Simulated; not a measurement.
{"formula": "Cu3SbS4", "space_group": "I-42m", "property": "electron–phonon coupling and superconductivity", "method": {"name": "An attempt at harmonic phonons and their coupling to the electrons by linear response in r²SCAN, without spin–orbit coupling, and then at the isotropic Eliashberg equations, with an assumed μ* of 0.13, the conventional value (arXiv:cond-mat/9604124), which we take at the phonons' root mean square energy", "program": "dft"}, "notes": ["The DFT code relaxed the crystal again in r²SCAN, where its volume is the same. Linear response gave its harmonic phonons and their coupling to the electrons, on a mesh that stands for a supercell 15 Å wide. The electrons' smearing of 0.4 eV, with which the phonons were calculated, can hide a weak charge-density wave. For the sums over the Fermi surface, the phonons and their coupling were interpolated onto a much denser mesh.", "The remaining notes are on the crystal's structure and ground state.", "r²SCAN puts Cu's and Ag's filled d levels too high, so such a compound's gap is typically 0.6 to 1.1 eV too narrow, and can close."], "caution": "Some of these results are doubtful; see the notes after them.", "structure": {"cell": {"a": 5.373, "c": 10.735}, "sites": [["Cu", "2a", 0, 0, 0], ["Cu", "4d", 0, 0.5, 0.25], ["Sb", "2b", 0, 0, 0.5], ["S", "8i", 0.2383, 0.2383, 0.1317]], "relaxed_in": "r²SCAN", "starting_structure": "a measured one from the Crystallography Open Database"}, "values": {"electron_phonon_coupling_lambda": null, "superconducting_temperature_K": null}, "ground_state": {"method": "r²SCAN", "program": "dft", "energy_above_hull_meV_per_atom": 15, "magnetic_order": "none"}, "notes_on_the_results": {"notes": ["No value is given. It is a semimetal or a poor metal, with a plasma energy of 0.9 eV in r²SCAN, whose few carriers depend too much on the functional and the mesh.", "The run's numbers follow all the same. They may be far off.", "Coupling: λ = 0.14, with 0.13 states per eV per atom at r²SCAN's Fermi level. The phonons that couple have a logarithmic mean of 16.2 meV and a root mean square of 22.4 meV, so λ⟨ω²⟩ = 68 meV². That product goes inversely as the mass of the atoms that move, so it weighs light atoms most, and compares the strength of scattering only between crystals of like masses. The highest phonon is 40.6 meV.", "Phonons under 16.7 meV give half of λ. By wavevector, the 9% of the zone that couples most strongly gives half. The three lowest of the 24 branches give 13%. By the atoms that move, Cu gives 0.06, Sb gives 0.02 and S gives 0.06.", "Transition: the isotropic Eliashberg equations give none down to 0.1 K with an assumed repulsion of μ* = 0.13, or even 0.10.", "The coupling makes the electrons 1 + λ = 1.14 times as heavy, and with that their heat capacity over the temperature is γ = 2.73 mJ/(mol K²) per formula unit. The bands alone give a plasma energy of E = 0.9 eV and a Fermi speed of v = 0.22 × 10⁶ m/s, in the mean over directions. With no isotropic transition, no gap, penetration depth or coherence length is given.", "With an eighth of the points on the mesh for the Fermi surface, λ comes out 9% higher. The density of states on the mesh for the Fermi surface is 7% below the converged one, so λ is probably about as much too low. The figure that is given for the states at the Fermi level is the converged one, and not the mesh's. The phonons' own mesh wasn't refined. At q = (0.5, 0, 0.5) in the reciprocal axes of the cell that is given, where a distortion would double the primitive cell, the phonons are merely interpolated, so an instability there could be missed."], "on_the_method": {"known_error": "In our tests on 39 superconductors it gave 0.3 to 5.5 times the measured transition temperature, and typically 1.3 times, on 20 its λ was typically 1.5 times the value inferred from experiment, and a few metals that hardly superconduct, or don't, got transitions of up to 12 K. Those runs had passed the checks that this one failed."}}, "run_times": {"this_property": ["r²SCAN single point, 2 runs (8 atoms): 6 s (75 k-points) and 22 s (600 k-points) on 4 vCPUs (AMD EPYC).", "r²SCAN relaxation (8 atoms, 245 k-points, 2 steps): 15 s on 4 vCPUs (AMD EPYC).", "r²SCAN DFPT electron–phonon coupling with its ground state, Boltzmann resistivity and Eliashberg equations (8 atoms, 128 k-points, 16-point q-mesh, 3,456-point fine k- and q-mesh): 2.1 h on 60 vCPUs (Intel Xeon).", "Together these used 123 vCPU-hours."]}}